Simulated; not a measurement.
{"formula": "LuVO4", "space_group": "I4_1/a", "property": "point defect", "of": {"defect": "interstitial V"}, "method": {"name": "DD-RSH-CAM supercell at one k-point, with the atoms held where r²SCAN left them after a search in PBEsol, and corrected for its size", "program": "VASP 6.6.1, with our DFT code for the band gap and the permittivities, and pydefect 0.10.1 for the correction", "known_error": "This sort of defect wasn't checked systematically, but donors' levels deeper than 0.1 eV were 0.4 eV from measured ones on average, and anion vacancies' 0.2 eV."}, "notes": ["Charges from +5 to −1 were calculated, in a supercell of 60 atoms whose images lie 9.6 Å apart. There, at one mean-value k-point, away from Γ, VASP relaxed 33 defect structures with PBEsol, and then, with r²SCAN, the best at each charge that the defect held. A relaxation stops, often at its first step in the second functional, once it is predicted to gain under 4 meV more in the first or 8 meV in the second, and that gain is counted. One that runs out of steps may have up to 50 meV left. The size correction (after Kumagai and Oba) uses a static permittivity of 12.2 to 17.7 by axis.", "Only its likeliest places were calculated, so a lower one may have been missed. Only the nearest neighbours are listed, so longer bonds may be left out.", "The remaining notes are on the crystal's structure and ground state.", "A real form can lie above another if it is made at high pressure or temperature. DFT can also misrank two forms, as r²SCAN puts rutile above anatase, and hcp Co above bcc.", "In our tests on thirteen oxides of pentavalent V, the gap in r²SCAN was from 13% narrower than the measured one to 30% wider, and more often wider."], "caution": "Some of these results are doubtful; see the notes after them.", "structure": {"origin_choice": 2, "cell": {"a": 4.97, "c": 10.991}, "sites": [["Lu", "4a", 0, 0.25, 0.125], ["V", "4b", 0, 0.25, 0.625], ["O", "16f", 0.1502, 0.006, 0.2938]], "relaxed_in": "r²SCAN", "starting_structure": "a calculated one from the Materials Project"}, "values": {"host_band_gap_eV": 5.36, "stable_charges": null, "transition_levels": [{"charges": "+5/+4", "above_valence_band_eV": null, "below_conduction_band_eV": null}, {"charges": "+4/+3", "above_valence_band_eV": null, "below_conduction_band_eV": null}, {"charges": "+3/+2", "above_valence_band_eV": null, "below_conduction_band_eV": null}, {"charges": "+2/0", "above_valence_band_eV": null, "below_conduction_band_eV": null}, {"charges": "0/-1", "above_valence_band_eV": null, "below_conduction_band_eV": null}]}, "ground_state": {"method": "r²SCAN", "program": "our DFT code", "energy_above_hull_meV_per_atom": 21, "magnetic_order": "none"}, "notes_on_the_results": {"notes": ["VASP then ran DD-RSH-CAM on seven of the defect's structures and on the perfect cell, with the atoms held. Those are the states that were stable in r²SCAN or might become so, with any other spin that lay lowest in PBEsol but that neither of the two could hold, and the hybrid hasn't tested any other charge. The valence-band top is the perfect cell's highest level, moved by r²SCAN's step from its k-point to the true top, and the gap of 5.4 eV is DD-RSH-CAM's by our DFT code. DD-RSH-CAM's share of exact exchange falls from 100% at short range to 21% at long range, which is the inverse of the crystal's electronic permittivity, and is half way between at 0.3 Å. Where a band edge is made of d levels whose shell isn't full, DD-RSH-CAM's gap can be far too wide: by 1 to 3 eV in the monoxides from MnO to NiO (Liu et al., 2020, J. Phys.: Condens. Matter 32, 015502). In our tests it is 0.7 eV too wide in TiO₂, whose shell is empty, and in LiCoO₂, whose cobalt has no moment, it is 6.5 eV where HSE06 gives 4.2.", "As the Fermi level rises through the gap, the defect's charge seems to go from +5 to +4, then +3, then +2, then 0, then −1. (+5/+4) isn't settled, and came out 1.08 eV above the valence-band top and 4.29 eV below the conduction-band bottom. (+4/+3) isn't settled, and came out 1.41 eV above the valence-band top and 3.96 eV below the conduction-band bottom. (+3/+2) isn't settled, and came out 2.07 eV above the valence-band top and 3.29 eV below the conduction-band bottom. (+2/0) isn't settled, and came out 2.41 eV above the valence-band top and 2.95 eV below the conduction-band bottom. It takes more than one electron at once (negative U), and there the charge +1 lies 0.16 eV higher. (0/−1) isn't settled, and came out 4.65 eV above the valence-band top and 0.71 eV below the conduction-band bottom.", "Counting from the valence-band top, the study from r²SCAN's energies, in HSE06's gap of 4.2 eV, has (+5/+4) at 1.11 eV; (+4/+3) at 1.41 eV; (+3/+2) at 2.11 eV; (+2/+1) at 2.70 eV; (+1/0) at 3.10 eV; (0/−1) at 3.67 eV. That puts (+5/+4) 3.07 eV, (+4/+3) 2.76 eV, (+3/+2) 2.06 eV, (+2/+1) 1.48 eV, (+1/0) 1.07 eV and (0/−1) 0.51 eV below HSE06's conduction-band bottom.", "At a charge of +3, with two unpaired electrons and 91% of the atoms' spin on two V, it has 6 O at 1.80 to 2.05 Å. At a charge of +2, with three unpaired electrons and 92% of the atoms' spin on two V, it has 6 O at 1.91 to 2.01 Å. At a charge of +4, with one unpaired electron and 91% of the atoms' spin on one V, it has 6 O at 1.85 to 1.93 Å. At a charge of +5, it has 6 O at 1.74 to 1.97 Å. At a charge of 0, with three unpaired electrons and 96% of the atoms' spin on four V, it has 6 O at 1.92 to 2.03 Å and 1 V at 2.33 Å.", "At a charge of +4, DD-RSH-CAM leaves a force of 2.7 eV/Å, net of any in the perfect cell, on an atom, so that state might gain up to some tenths of an eV by relaxing.", "Where V has a partly filled d or f shell, its levels are less sure, since its structures and spins come from semilocal functionals, and a hybrid too can misplace such a shell. At a charge of −1 the host's own atoms have taken moments in the hybrid, which the runs without spin lack. That can make it far too stable, so these levels and energies can't be trusted. At a charge of +5 the correction for the cell's size is 4.1 eV. It takes the charge as a point, and hasn't been tested here at so high a charge, so what rests on that state is less sure than usual.", "In r²SCAN another spin lay about as low at a charge of +2. The hybrid may not have been run with that spin, so such a charge may be more stable than it seems here.", "The remaining notes are on the crystal's structure and ground state.", "The crystal's relaxation began in space group C2/c with 12 atoms in the primitive cell, and ended within 0.03 Å of the higher symmetry of space group I4_1/a.", "The crystal lies 21 meV per atom above another structure of this formula, a measured one (COD 9013518) in space group I4_1/amd."]}, "run_times": {"this_property": ["Our DFT code, r²SCAN DFPT permittivity and Born charges with their ground state (12 atoms, 128 k-points, further k-points of its own for the field's response): 8 s on 16 vCPUs (AMD EPYC).", "Our DFT code, RPA@r²SCAN dielectric matrix at one q-point with its ground state (12 atoms, 9 k-points, 1,218 empty bands, 150 eV screening cutoff): 23 s on 16 vCPUs (AMD EPYC).", "Our DFT code, DD-RSH-CAM single point (12 atoms, 75 k-points): 35 s on 16 vCPUs (AMD EPYC).", "Our DFT code, DD-RSH-CAM's screened stand-in single point with band energies (12 atoms, 75 k-points, bands at 2 k-points): 51 s on 16 vCPUs (AMD EPYC).", "Our DFT code, r²SCAN single point (12 atoms, 75 k-points): 6 s on 4 vCPUs (AMD EPYC).", "Our DFT code, HSE06 single point with band energies (12 atoms, 75 k-points, bands at 2 k-points): 39 s on 16 vCPUs (AMD EPYC).", "Our DFT code, r²SCAN single point with band energies (12 atoms, 128 k-points, bands at 4 k-points): 9 s on 4 vCPUs (AMD EPYC).", "Our DFT code, r²SCAN DFPT Γ-point phonons, permittivity and Born charges with their ground state (12 atoms, 128 k-points, further k-points of its own for the field's response): 24 s on 16 vCPUs (AMD EPYC).", "pydefect, finite-size charge corrections, 47 runs: 2 to 4 s each on 4 vCPUs, summing to 2.0 min.", "Its runs, timed or not, include those on the perfect crystal, and the semilocal search for the defect's structures."]}}